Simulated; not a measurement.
{"formula": "SiC", "space_group": "R3m", "property": "piezoelectric response", "method": {"name": "r²SCAN, from the Berry phases and stresses of strained cells, the Born charges and the vibrations at Γ, at 0 K", "program": "dft", "known_error": "In our tests of r²SCAN on three crystals like wurtzite, d₃₃ was 2 to 20% from the measured one, and a soft crystal's coefficients, or those whose electrons' and atoms' parts largely cancel, can be much further off."}, "notes": ["The coefficients are the independent ones of one domain, in Voigt's notation, with x along a and y in the plane of a and b. e is for a held strain, and d for a free crystal. Both change sign in the inverted crystal.", "The remaining notes are on the crystal's structure and ground state.", "The gap in r²SCAN is typically 20 to 30% too narrow, by our tests."], "caution": "Some of these results are doubtful; see the notes after them.", "values": {"largest_longitudinal_e_C_per_m2": 0.03, "largest_longitudinal_d_pC_per_N": 0.1, "largest_shear_d_pC_per_N": 0.1, "size_of_hydrostatic_d_pC_per_N": 0.0, "largest_longitudinal_g_mV_m_per_N": 0.8, "largest_thickness_coupling_k2_percent": 0.0, "largest_shear_thickness_coupling_k2_percent": 0.0, "largest_clamped_film_e31f_C_per_m2": 0.02, "largest_harvesting_figure_GPa": 0.0, "e_C_per_m2": {"e15": 0.03, "e22": 0.0, "e31": 0.0, "e33": 0.03}, "d_pC_per_N": {"d15": 0.1, "d22": 0.0, "d31": 0.0, "d33": 0.1}, "elastic_constants_GPa": {"C11": 523, "C12": 111, "C13": 52.0, "C33": 576, "C44": 175, "C14": 2.8}}, "structure": {"cell": {"a": 3.079, "c": 143.503}, "sites": [["Si", "3a", 0, 0, 0], ["Si", "3a", 0, 0, 0.0351], ["Si", "3a", 0, 0, 0.0877], ["Si", "3a", 0, 0, 0.1404], ["Si", "3a", 0, 0, 0.193], ["Si", "3a", 0, 0, 0.2456], ["Si", "3a", 0, 0, 0.2983], ["Si", "3a", 0, 0, 0.3509], ["Si", "3a", 0, 0, 0.4035], ["Si", "3a", 0, 0, 0.4386], ["Si", "3a", 0, 0, 0.5088], ["Si", "3a", 0, 0, 0.5439], ["Si", "3a", 0, 0, 0.614], ["Si", "3a", 0, 0, 0.6491], ["Si", "3a", 0, 0, 0.7193], ["Si", "3a", 0, 0, 0.7895], ["Si", "3a", 0, 0, 0.8246], ["Si", "3a", 0, 0, 0.8947], ["Si", "3a", 0, 0, 0.9298], ["C", "3a", 0, 0, 0.0132], ["C", "3a", 0, 0, 0.0483], ["C", "3a", 0, 0, 0.1009], ["C", "3a", 0, 0, 0.1535], ["C", "3a", 0, 0, 0.2062], ["C", "3a", 0, 0, 0.2588], ["C", "3a", 0, 0, 0.3115], ["C", "3a", 0, 0, 0.3641], ["C", "3a", 0, 0, 0.4167], ["C", "3a", 0, 0, 0.4518], ["C", "3a", 0, 0, 0.5219], ["C", "3a", 0, 0, 0.557], ["C", "3a", 0, 0, 0.6272], ["C", "3a", 0, 0, 0.6623], ["C", "3a", 0, 0, 0.7325], ["C", "3a", 0, 0, 0.8026], ["C", "3a", 0, 0, 0.8377], ["C", "3a", 0, 0, 0.9079], ["C", "3a", 0, 0, 0.943]], "relaxed_in": "r²SCAN", "starting_structure": "a calculated one from the Materials Project"}, "ground_state": {"method": "r²SCAN", "program": "dft", "energy_above_hull_meV_per_atom": 0, "magnetic_order": "none"}, "notes_on_the_results": {"notes": ["The longitudinal e is largest in size along c, at +0.03 C/m². Of that, −0.95 comes from the electrons with the atoms held, and +0.98 from the atoms' shifts, which follow the vibration at 790 cm⁻¹ (70% C and 30% Si, by kinetic energy).", "A plate's most nearly longitudinal thickness vibration has a coupling k² of under 0.1%, however the plate is cut. A shear thickness vibration's k² is under 0.1% in any cut.", "In a film that its substrate holds in the plane, the transverse coefficient e₃₁,f, which is the charge on its faces for a stretch in the plane, is up to 0.02 C/m² in size, with the film's normal along (x, y, z) = (0.00, 0.81, 0.58). The harvesting figure e₃₁,f²/ε is under 0.1 GPa.", "In size, the largest longitudinal d is 0.1 pC/N, along (x, y, z) = (0.00, −0.66, 0.75). The largest voltage coefficient g of a plate with electrodes on its faces, which is d over the free crystal's permittivity, both along its normal, is 0.8 mV m/N, along (x, y, z) = (0.00, −0.68, 0.73). The largest shear coefficient of any cut is 0.1 pC/N in size, with the field along a, and the shear in a plane that contains the field. The hydrostatic coefficient, which is the polarisation that an equal pressure on all sides gives, is 0.0 pC/N in size. For a field along the polar axis, in whichever sense gives the larger result, the least of the three principal strain coefficients is 0.0 pC/N. That is no further from zero than its error of 0.8 pC/N, so its sign isn't settled.", "No total e here reaches 0.1 C/m², and two programs' values can differ by 0.02 C/m², so e and the figures that follow from it are rough."]}, "run_times": {"this_property": ["r²SCAN DFPT Γ-point phonons, permittivity and Born charges with their ground state (38 atoms, 64 k-points, further k-points of its own for the field's response): 4.1 min on 16 vCPUs (Intel Xeon).", "r²SCAN single point with Berry-phase polarisation, 5 runs (38 atoms, 8×8×8 k-mesh): 29 to 89 s each on 16 vCPUs, summing to 5.4 min.", "Together these used 2.5 vCPU-hours."]}}